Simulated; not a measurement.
{"formula": "CuRh2S4", "space_group": "Fd-3m", "property": "sound speeds, the Debye temperature, and rough estimates of the thermal conductivity", "method": {"name": "Christoffel's equation for sound, starting from the crystal as relaxed in vdW-DF3-opt2", "program": "VASP 6.6.1", "run_in": "vdW-DF3-opt2", "by_quantity": ["Debye temperature, longitudinal speed of sound, transverse speed of sound: vdW-DF3-opt2, from the elastic constants"], "in_general": "The elastic constants, from strained cells in the ground state's own method, give the speeds and the Debye temperature. Cahill's model gives the conductivity of a glass, and Slack's formula a rough one for the crystal, with no scattering calculated and the anharmonicity guessed from Poisson's ratio. In our test on 51 measured crystals, with r²SCAN's elastic constants, Slack's was typically off by a factor of 2.6, either way. The ground state's own program gives the stresses. Our own scripts fit the elastic constants to them, and apply the published formulas."}, "values": {"longitudinal_sound_speed_of_a_polycrystal_in_km/s": 5.38, "shear_sound_speed_of_a_polycrystal_in_km/s": 2.44, "Debye_mean_of_the_sound_speeds_in_km/s": 2.75, "highest_sound_speed_in_any_direction_in_km/s": 5.53, "lowest_sound_speed_in_any_direction_in_km/s": 2.3, "acoustic_impedance_of_a_polycrystal_in_MRayl": 30.2, "Debye_temperature_from_the_elastic_constants_in_K": 319, "least_lattice_thermal_conductivity_at_300_K_by_Cahill's_model_in_W/(m_K)": 0.78, "lattice_thermal_conductivity_at_300_K_by_Slack's_formula_in_W/(m_K)": null}, "structure": {"origin_choice": 2, "cell": {"a": 9.805}, "sites": [["Cu", "8a", 0.125, 0.125, 0.125], ["Rh", "16d", 0.5, 0.5, 0.5], ["S", "32e", 0.2591, 0.2591, 0.2591]], "relaxed_in": "vdW-DF3-opt2", "starting_structure": "a measured one from the Crystallography Open Database"}, "notes_on_the_results": {"notes": ["Sound, from the elastic constants by VASP's vdW-DF3-opt2: in a polycrystal 5.38 km/s lengthwise and 2.44 in shear, from a bulk modulus of 118 GPa, a shear modulus of 33.4 GPa and a density of 5.60 g/cm³. Its acoustic impedance is 30.2 MRayl.", "The three waves' speeds in km/s are 5.53, 2.30 and 2.30 along a. Over all directions they range from 2.30 to 5.53.", "Debye temperature: 319 K, from a mean speed of 2.75 km/s, which is over the single crystal's directions and weights the slowest waves most.", "Cahill's model gives 0.78 W/(m K) at 300 K for the conductivity that its lattice would have as a glass, which is roughly the least that it could have.", "In vdW-DF3-opt2 it is a metal, whose electrons carry and scatter heat, so Slack's estimate is left out."]}, "run_times": {"this_calculation": ["The learned potential PET-OMat, finite-difference Hessian to precondition DFT's relaxation, 2 runs (14 atoms): 9 to 10 s each on 4 vCPUs (Intel Xeon).", "VASP, vdW-DF3-opt2 relaxation in a fixed cell for the elastic constants, 2 runs (14 atoms, 9×9×9 k-mesh, 3 steps): 16 to 20 min each on 16 vCPUs (AMD EPYC).", "Together these used 9.7 vCPU-hours."]}}